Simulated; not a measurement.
{"formula": "CaCoF5", "space_group": "C2/c", "property": "dielectric response", "method": {"name": "r²SCAN+U (U = 2.3 eV on Co) finite displacements for the vibrations and the Born charges, by forces and Berry phases, and HSE06 perturbation theory for the electronic permittivity, at 0 K, in its magnetic order and averaged over that order's domains", "program": "dft", "known_error": "In our tests of this method on magnetic insulators in which HSE06 gave a value, most of them with a U, the electronic permittivity was typically 5% from the measured one (12 crystals, whose mean errors reached 10%), and the static one typically 7% (15, many measured at room temperature, whose mean errors reached 21%)."}, "notes": ["Perturbation theory here doesn't take r²SCAN with spin, so the electronic permittivity is HSE06's, on the same structure.", "The indices and the reflectance, at normal incidence, hold well below the gap and above the vibrations, and the polarisability is by Clausius and Mossotti's relation. A single permittivity is a mean over directions, and the single index and the reflectance follow from the mean electronic permittivity. The principal indices are listed lowest first, and the birefringence is their spread.", "Tensors have x along a and y in the plane of a and b, and a Born tensor is that of the atom at its site's listed position, with a row for each direction of the field. An element's sites are numbered in the structure's order.", "The listed frequencies are harmonic, at Γ and transverse, with each degenerate set given once. Stability away from Γ wasn't calculated.", "The remaining notes are on the crystal's structure and ground state.", "In our tests on five chlorides and bromides, the gap in r²SCAN with a U was up to 1.5 eV too narrow. We have tested no fluoride, whose gap may be several eV too narrow.", "r²SCAN+U can choose the wrong magnetic order, or give one to a crystal that really has none."], "structure": {"cell": {"a": 8.965, "b": 6.466, "c": 7.583, "beta": 115.08}, "sites": [["Ca", "4e", 0, 0.4538, 0.25], ["Co", "4a", 0, 0, 0], ["F", "4e", 0, 0.0823, 0.25], ["F", "8f", 0.0125, 0.2984, 0.9704], ["F", "8f", 0.2244, 0.0206, 0.6161]], "relaxed_in": "r²SCAN+U (U = 2.3 eV on Co)", "starting_structure": "a calculated one from the Materials Project"}, "values": {"static_permittivity": 6.86, "electronic_permittivity": 2.26, "ionic_permittivity": 4.6, "refractive_index": 1.5, "principal_refractive_indices": [1.482, 1.487, 1.541], "birefringence": 0.059, "reflectance_below_the_gap": 0.04, "electronic_polarisability_Å3_per_formula_unit": 7.03, "static_permittivity_tensor": [[6.31, 0, -0.38], [0, 7.24, 0], [-0.38, 0, 7.01]], "electronic_permittivity_tensor": [[2.34, 0, 0.07], [0, 2.21, 0], [0.07, 0, 2.23]], "born_charges_e": [{"site": "Ca", "mean": 2.58, "tensor": [[2.73, 0, 0.14], [0, 2.56, 0], [0.17, 0, 2.46]]}, {"site": "Co", "mean": 3.24, "tensor": [[3.43, -0.21, 0.16], [-0.09, 3.06, 0.1], [0.15, 0.26, 3.22]]}, {"site": "F1", "mean": -1.15, "tensor": [[-0.8, 0, 0.58], [0, -0.86, 0], [0.58, 0, -1.79]]}, {"site": "F2", "mean": -1.17, "tensor": [[-0.75, -0.12, 0.16], [-0.08, -1.73, 0.14], [0.16, 0.16, -1.01]]}, {"site": "F3", "mean": -1.17, "tensor": [[-1.93, -0.14, -0.61], [-0.08, -0.64, -0.03], [-0.61, -0.03, -0.93]]}], "infrared_active_frequencies_cm-1": [109, 126, 132, 164, 166, 180, 194, 224, 238, 246, 251, 269, 292, 298, 306, 391, 431, 442, 494, 567, 595], "permittivity_that_each_adds": [0.07, 0.17, 0.67, 0.03, 0.76, 0.01, 0.07, 0.8, 0.1, 0.02, 0.03, 0.29, 0.54, 0.0, 0.06, 0.08, 0.11, 0.29, 0.12, 0.36, 0.01], "other_optical_frequencies_cm-1": [33, 41, 66, 159, 188, 203, 228, 233, 235, 241, 262, 279, 309, 426, 429, 452, 576, 602], "highest_polar_longitudinal_frequency_cm-1": 700}, "ground_state": {"method": "r²SCAN+U", "program": "dft", "energy_above_hull_meV_per_atom": 0, "magnetic_order": "antiferromagnetic"}, "notes_on_the_results": {"notes": ["Of the 4.60 that the ions add to the mean permittivity, 0.80 comes from the vibration at 224 cm⁻¹ (kinetic energy 59% F and 36% Ca), 0.76 from that at 166 cm⁻¹ (80% F and 16% Ca) and 0.67 from that at 132 cm⁻¹ (70% F and 29% Ca). The lowest vibration that adds 0.1 or more is at 126 cm⁻¹ (89% F), and adds 0.17. The polar vibrations' mean frequency, weighted by what each adds and taken over inverse squares, is 200 cm⁻¹.", "The lowest optical vibration's kinetic energy is 100% F, and the highest one's 97% F.", "The structure's symmetry forbids piezoelectricity.", "For comparison, the crystal was relaxed again and calculated wholly in PBEsol, with a U of 3.32 eV on Co. Its volume there is 0.1% smaller. Its gap on the k-mesh is then 2.03 eV. That gives a mean electronic permittivity of 2.63 and a static one of 7.92, with the lowest vibration at 41 cm⁻¹. That relaxation, and any run in PBEsol with phonons or Berry phases, count in this record's times, but not in its values."]}, "run_times": {"this_property": ["r²SCAN+U finite-difference Γ-point phonons with their ground state (28 atoms, 48 k-points, spin-polarised): 3.6 h on 16 vCPUs (Intel Xeon).", "r²SCAN+U single point with Berry-phase polarisation, 43 runs (28 atoms, 72 k-points, spin-polarised): 11 s to 1.9 min each on 16 vCPUs, summing to 47 min.", "HSE06 single point (28 atoms, 18 k-points, spin-polarised): 6.6 min on 16 vCPUs (AMD EPYC).", "HSE06 DFPT permittivity and Born charges with their ground state (28 atoms, 18 k-points, further k-points of its own for the field's response, spin-polarised): 12 min on 32 vCPUs (Intel Xeon).", "PBEsol+U single point, 3 runs (28 atoms, spin-polarised): from 10 s (24 k-points) to 35 s (120 k-points) on 16 vCPUs (AMD EPYC), summing to 56 s.", "PBEsol+U search for the lowest filling of the orbitals (28 atoms, 8 k-points, spin-polarised, light settings): 16 s on 4 vCPUs (AMD EPYC).", "PBEsol+U relaxation (28 atoms, 24 k-points, spin-polarised, 5 steps): 16 s on 16 vCPUs (AMD EPYC).", "PBEsol+U single point with band energies, 2 runs (28 atoms, 120 k-points, spin-polarised): 38 s (bands at 47 k-points) and 51 s (bands at 108 k-points) on 16 vCPUs (AMD EPYC).", "PBEsol+U DFPT Γ-point phonons, permittivity and Born charges with their ground state (28 atoms, 48 k-points, further k-points of its own for the field's response, spin-polarised): 8.1 min on 16 vCPUs (Intel Xeon).", "Together these used 81 vCPU-hours."]}}